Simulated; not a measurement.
{"formula": "Ti4Nb5In2", "space_group": "C2/m", "property": "plasma frequency and Fermi velocity", "method": {"name": "r²SCAN", "program": "The DFT code and BoltzTraP2 26.3.1", "known_error": "In our tests on 28 metals, its plasma frequencies missed the measured ones by 13% in the median and were mostly too high, most of all in the magnets Fe and FeSn, at 1.7 and 2.6 times the measured."}, "notes": ["BoltzTraP2 interpolated the bands from 2378 irreducible k-points. The sums over the Fermi surface are at 300 K, without spin–orbit coupling. The plasma frequency is Drude's, unscreened. All electrons are taken to have one mean free path λ, which isn't calculated. Correlations that make electrons heavier are left out."], "structure": {"cell": {"a": 10.466, "b": 3.399, "c": 11.684, "beta": 105.54}, "sites": [["Ti", "4i", 0.0968, 0, 0.6214], ["Ti", "4i", 0.2973, 0, 0.9118], ["Nb", "2a", 0, 0, 0], ["Nb", "4i", 0.1769, 0, 0.2761], ["Nb", "4i", 0.3631, 0, 0.5521], ["In", "4i", 0.4364, 0, 0.1844]], "relaxed_in": "r²SCAN", "starting_structure": "a calculated one from the Alexandria database"}, "values": {"plasma_frequency_eV": 2.94, "rms_fermi_velocity_1e5_m_per_s": 2.64, "resistivity_times_mean_free_path_1e-16_ohm_m2": 16.3, "lowest_plasma_frequency_eV": 2.06, "highest_plasma_frequency_eV": 4.09, "resistivity_times_mean_free_path_along_best_axis_1e-16_ohm_m2": 8.93, "resistivity_times_mean_free_path_along_worst_axis_1e-16_ohm_m2": 29.6}, "ground_state": {"method": "r²SCAN", "program": "dft", "energy_above_hull_meV_per_atom": 71, "magnetic_order": "none"}, "notes_on_the_results": {"notes": ["The plasma frequency is 4.09 eV along b, 2.23 at 9° from [10−1] and 2.06 at 2° from [101], with a root mean square of 2.94. On their own k-mesh, these sums have 0.86 states per eV and atom at the Fermi level.", "The resistivity times λ is 8.93 × 10⁻¹⁶ Ω m² along b, 25.9 at 17° from [10−1] and 29.6 at 10° from [101], with a harmonic mean of 16.3."]}, "run_times": {"this_property": ["r²SCAN single point with band energies, 8 runs (11 atoms, 240 k-points): from 16 s (bands at 121 k-points) to 30 s (bands at 827 k-points) on 16 vCPUs (AMD EPYC), summing to 3.2 min.", "BoltzTraP2, band interpolation and Boltzmann transport, 4 runs (11 atoms): from 4 s (10 bands, 121 irreducible k-points) to 30 s (11 bands, 2,378 irreducible k-points) on 4 vCPUs (AMD EPYC), summing to 44 s.", "Together these used 55 vCPU-minutes."]}}